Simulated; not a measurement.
{"formula": "BiIn3S4", "space_group": "Cc", "property": "point defect", "of": {"defect": "interstitial Bi"}, "method": {"name": "HSE06 supercell at one k-point, with the atoms held where r²SCAN+rVV10 left them after a search in PBEsol, and corrected for its size", "program": "VASP 6.6.1, with our DFT code for the band gap and the permittivities, and pydefect 0.10.1 for the correction", "known_error": "This sort of defect wasn't checked systematically, but donors' levels deeper than 0.1 eV were 0.3 eV from measured ones on average, and anion vacancies' 0.5 eV."}, "notes": ["Charges from +3 to +1 were calculated, in a supercell of 48 atoms whose images lie 10.4 Å apart. There, at one mean-value k-point, away from Γ, VASP relaxed 14 defect structures with PBEsol, and then, with r²SCAN+rVV10, the best at each charge that the defect held. A relaxation stops, often at its first step in the second functional, once it is predicted to gain under 4 meV more in the first or 8 meV in the second, and that gain is counted. One that runs out of steps may have up to 50 meV left. The size correction (after Kumagai and Oba) uses a static permittivity of 15 to 21 by axis.", "Each charge's spin was chosen at a k-point that splits degenerate levels, and in PBEsol unless another came close there, so a higher one may be the true one. Only its likeliest places were calculated, so a lower one may have been missed. Only the nearest neighbours are listed, so longer bonds may be left out.", "The remaining notes are on the crystal's structure and ground state.", "With spin–orbit coupling a gap in r²SCAN+rVV10 is usually too narrow, so it needn't be nearer the real one than the gap without."], "caution": "Some of these results are doubtful; see the notes after them.", "values": {"host_band_gap_eV": 1.2, "stable_charges": [3, 2, 1, 0], "further_charges_may_be_stable": true, "transition_levels": [{"charges": "+3/+2", "above_valence_band_eV": 0.41, "below_conduction_band_eV": 0.79}, {"charges": "+2/+1", "above_valence_band_eV": 0.47, "below_conduction_band_eV": 0.73}, {"charges": "+1/0", "above_valence_band_eV": 1.19, "below_conduction_band_eV": 0.01, "kind": "shallow donor"}]}, "structure": {"cell": {"a": 13.401, "b": 7.148, "c": 8.696, "beta": 102.54}, "sites": [["Bi", "4a", 0, 0.0901, 0], ["In", "4a", 0.0297, 0.3911, 0.7802], ["In", "4a", 0.278, 0.0822, 0.6333], ["In", "4a", 0.3022, 0.3843, 0.287], ["S", "4a", 0.1734, 0.3974, 0.6315], ["S", "4a", 0.1995, 0.0974, 0.3321], ["S", "4a", 0.3701, 0.2204, 0.0705], ["S", "4a", 0.453, 0.2276, 0.7365]], "relaxed_in": "r²SCAN+rVV10", "starting_structure": "a calculated one from the Alexandria database"}, "ground_state": {"method": "r²SCAN+rVV10", "program": "our DFT code", "energy_above_hull_meV_per_atom": 118, "magnetic_order": "none"}, "notes_on_the_results": {"notes": ["VASP then ran HSE06 on three of the defect's structures and on the perfect cell, with the atoms held. Those are the states that were stable in r²SCAN or might become so, and the hybrid hasn't tested any other charge. The valence-band top is the perfect cell's highest level, moved by r²SCAN's step from its k-point to the true top, and the gap of 1.2 eV is HSE06's by our DFT code. These values leave out spin–orbit coupling, which narrows the ground state's gap by 0.13 eV.", "As the Fermi level rises through the gap, the defect's charge goes from +3 to +2, then +1, then 0. (+3/+2) lies 0.41 eV above the valence-band top and 0.79 eV below the conduction-band bottom. (+2/+1) lies 0.47 eV above the valence-band top and 0.73 eV below the conduction-band bottom. (+1/0) is shallow: no supercell had that charge, and a hydrogen-like model with a calculated band mass of 0.25 free-electron masses binds it by roughly 0.011 eV. No negative state was found to be stable in the gap.", "Counting from the valence-band top, the study from r²SCAN+rVV10's energies, in the same gap, has (+3/+2) at 0.44 eV; (+2/+1) at 0.52 eV; (+1/0) shallow, about 0.011 eV from the conduction-band bottom by a hydrogen-like model.", "At a charge of +3, it has 4 S at 2.64 to 2.88 Å and 1 In at 3.16 Å, and one In atom has moved 1.0 Å away from it. At a charge of +2, with one unpaired electron and 37% of the atoms' spin on two Bi, it has 4 S at 2.63 to 2.82 Å and 1 In at 3.07 Å, and 2 S atoms have moved 0.7 to 0.8 Å away from it. At a charge of +1, it has 4 S at 2.62 to 2.82 Å and 1 In at 2.97 Å, and 2 S atoms have moved 0.7 to 0.8 Å away from it.", "At a charge of +3 and +1 at least one starting structure didn't settle, or rearranged the whole cell, and is left out. No run was made at a charge of 0, so a deeper state there isn't ruled out. No run was made at a negative charge, since the search stops where PBEsol shows no level of the defect's own for more electrons, so such a state isn't ruled out. The search stops at a charge of +3, though the defect has more electrons to lose. So a level may be missing where the Fermi level is low.", "A shallow level's depth isn't the hybrid's own, since the model takes its mass and permittivity from the study in r²SCAN. The charge +2 is stable by only 0.03 eV, which is within this method's error, so it may not be stable at all.", "The remaining notes are on the crystal's structure and ground state.", "Spin–orbit coupling narrows the gap in r²SCAN+rVV10 little, if at all. In our tests on such compounds of Pb, Bi or Po, that gap was typically 20 to 30% narrower than HSE06's, which may itself be too wide."]}, "run_times": {"this_property": ["Our DFT code, r²SCAN single point, 2 runs (16 atoms): 21 s (30 k-points) and 37 s (120 k-points) on 4 vCPUs (Intel Xeon).", "Our DFT code, r²SCAN single point with band energies, 3 runs (16 atoms): from 15 s (48 k-points, bands at 4 k-points) to 47 s (72 k-points, bands at 22 k-points) on 4 vCPUs, summing to 1.8 min.", "Our DFT code, HSE06 single point with band energies (16 atoms, 36 k-points, bands at 1 k-point): 1.9 min on 16 vCPUs (AMD EPYC).", "Our DFT code, r²SCAN DFPT Γ-point phonons, permittivity and Born charges with their ground state (16 atoms, 72 k-points, 180-point k-mesh for the density and further k-points of its own for the field's response): 5.4 min on 16 vCPUs (Intel Xeon).", "pydefect, finite-size charge corrections, 20 runs: 2 s each on 4 vCPUs, summing to 40 s.", "Its runs, timed or not, include those on the perfect crystal, and the semilocal search for the defect's structures."]}}